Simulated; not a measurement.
{"reaction": "BH2(NMe2) → BH(NMe2) + H", "what": "Loss of H from (dimethylamino)borane as a radical, in the gas", "ligands": {"NMe2": "dimethylamido"}, "about": "Each species is calculated as one uncharged molecule in vacuum, in its lowest form found, whatever its form in a real solid, liquid or vapour. Molecules are chosen to fill series, and some have never been made.", "series": ["Loss of H from MH2(NMe2) as a radical, in the gas", "Loss of X from B(NMe2)X2 as a radical, in the gas", "Loss of H from BH2Z as a radical, in the gas", "Loss of H from BHₙ(NMe2)₃₋ₙ as a radical, in the gas"], "method": {"program": "The DFT code, in Gaussian basis sets, with all electrons and scalar relativity (X2C).", "structures": "Shapes, conformers and spins were searched with the learned potential OrbMol-v2. The lowest few of each spin were then relaxed in PBE0-D3(BJ), which also gave the harmonic vibrations. That used x2c-TZVPPall on C and H, and the energies' basis on other atoms.", "energies": "Single points on those structures, each with a search for lower electronic states, in x2c-TZVPPall (quadruple zeta from K on) with added diffuse functions, and with no counterpoise correction. Open shells are unrestricted, and so is a singlet where that lowers it. Each species has the spin that is lowest in ωB97M-V, which is the main method. ωB97M(2) is a double hybrid.", "CCSD(T)": "On restricted Hartree–Fock orbitals, in x2c-TZVPPall, plus MP2's change on going to x2c-QZVPPall with added diffuse functions. Hf to Hg instead have cc-pwCVTZ-PP and cc-pwCVQZ-PP, with core potentials. The valence is correlated, with any shells just under it, and the rest is frozen. It isn't extrapolated to a complete basis.", "thermal_terms": "An ideal gas at 1 bar, of rigid rotors with PBE0-D3(BJ)'s unscaled harmonic vibrations. The entropy of modes under about 100 cm⁻¹ is damped by Grimme's formula. Only one conformer counts, so entropies and free energies of floppy molecules are rough. All the methods share these terms, and the spin–orbit shift.", "charges_and_bond_orders": "Intrinsic charges and spin populations come from the DFT code's own form of intrinsic atomic orbitals, and bond orders are Wiberg–Mayer indices in similar orbitals.", "spin_orbit_coupling": "Only degenerate radicals' first-order lowering is counted, from their PBE0 orbitals, or for a free atom from the DFT code's built-in PBE atom."}, "check_against_measurements": "This reaction counts as unchecked, as the check had too few cases like it. On 36 measured main-group bond enthalpies (nearly all to H, halogens or alkyls, and none of them to Ga or In), ωB97M-V is off by a mean of 10 kJ/mol (3.1%), and passes the marks that were set beforehand.", "check_of_the_search": "Of 139 random reactions that were searched again, with 2.5 times the effort and other random starts, 0 of 263 species and 2 of 32 saddles came out over 4 kJ/mol lower. The largest fall in a barrier was 41 kJ/mol (13%). The reaction enthalpies moved by a mean of 0.1 kJ/mol (0.04%). That leaves out 1 whose repeat hadn't ended.", "products_less_reactants": {"enthalpy_at_298_K_kJ_per_mol": {"ωB97M-V": 450.3, "PBE0-D3(BJ)": 426.7, "r²SCAN-D4": 422.8, "ωB97M(2)": 446.3, "CCSD(T)": 444.2}, "agreement": "The 5 values agree on its sign. They span 27 kJ/mol, or 6% of ωB97M-V's.", "its_parts_kJ_per_mol": {"ωB97M-V electronic energy": 473.1, "spin–orbit shift": 0.0, "PBE0-D3(BJ) zero-point energy": -28.8, "heating to 298 K": 6.0}, "PBE0-D3(BJ)_entropy_at_298_K_J_per_mol_K": 125, "ωB97M-V_Gibbs_energy_at_1_bar_kJ_per_mol": {"298 K": 413, "500 K": 387, "700 K": 360}, "D3(BJ)_dispersion's_part_of_PBE0's_value_kJ_per_mol": 0.7}, "the_broken_bond_in_PBE0-D3(BJ)": {"ligand": "H", "distances_Å": {"B–H": 1.197}, "bond_order": 0.98, "relaxed_force_constant_N_per_m": 369, "ligand's_intrinsic_charge_e": 0.01, "ligand's_Bader_charge_e": -0.64, "electronic_energy_to_part_the_unrelaxed_fragments_kJ_per_mol": 451, "their_relaxation_afterwards_kJ_per_mol": {"the rest": -2, "the ligand": 0}}, "ceilings_on_the_rate": {"method": "A rough ceiling, as no path was searched: the equilibrium constant, times the rate at which the two products would rejoin if every collision of hard spheres 5 Å across did so, and at most kT/h. A barrier to rejoining, a change of spin or the need to line up makes the real rate lower, perhaps by powers of ten. It's the forward rate alone, in the high-pressure limit, so a small molecule at a reactor's pressure can be far slower, and a surface far faster. The rates aren't checked against measurements, and an error of 10 kJ/mol changes one 8-fold at 300 °C. The methods share their entropies, whose error can be tenfold too, and isn't in the spread.", "200 °C": {"log10_of_the_rate_per_s": {"ωB97M-V": -32.5, "PBE0-D3(BJ)": -29.9, "r²SCAN-D4": -29.5, "ωB97M(2)": -32.1, "CCSD(T)": -31.9}, "spread_across_methods_in_powers_of_ten": 3.0, "in_ωB97M-V": {"set_by": "the products' parting", "ΔH_kJ_per_mol": 453, "log10_of_the_prefactor_of_exp(−ΔH/RT)_per_s": 17.5}}, "300 °C": {"log10_of_the_rate_per_s": {"ωB97M-V": -23.8, "PBE0-D3(BJ)": -21.7, "r²SCAN-D4": -21.3, "ωB97M(2)": -23.5, "CCSD(T)": -23.3}, "spread_across_methods_in_powers_of_ten": 2.5, "in_ωB97M-V": {"set_by": "the products' parting", "ΔH_kJ_per_mol": 454, "log10_of_the_prefactor_of_exp(−ΔH/RT)_per_s": 17.6}}, "400 °C": {"log10_of_the_rate_per_s": {"ωB97M-V": -17.7, "PBE0-D3(BJ)": -15.9, "r²SCAN-D4": -15.6, "ωB97M(2)": -17.4, "CCSD(T)": -17.2}, "spread_across_methods_in_powers_of_ten": 2.1, "in_ωB97M-V": {"set_by": "the products' parting", "ΔH_kJ_per_mol": 455, "log10_of_the_prefactor_of_exp(−ΔH/RT)_per_s": 17.6}}}, "species": [{"species": "BH2(NMe2)", "name": "(dimethylamino)borane", "formula": "C2H8BN", "spin": "singlet", "starts_relaxed": {"by the learned potential": 24, "by DFT, until clearly higher": 1}, "in_PBE0-D3(BJ)": {"bonds_to_the_centre": [{"ligand": "H", "count": 2, "distances_Å": {"B–H": 1.197}, "bond_order": 0.98, "relaxed_force_constant_N_per_m": 369, "ligand's_intrinsic_charge_e": 0.01}, {"ligand": "NMe2", "count": 1, "distances_Å": {"B–N": 1.384}, "bond_order": 1.45, "relaxed_force_constant_N_per_m": 692, "ligand's_intrinsic_charge_e": 0.03}], "angles_degrees": {"H–B–H": [122], "H–B–N": [119]}, "centre's_charge_e": {"intrinsic": -0.04, "Bader": 1.97}, "dipole_moment_D": 1.97, "highest_filled_level_eV": -7.44, "orbital_gap_eV": 7.25, "zero_point_energy_kJ_per_mol": 275.4, "entropy_at_298_K_J_per_mol_K": 289, "strongest_harmonic_infrared_bands_[cm⁻¹,km/mol]": [[1562, 76], [2567, 118], [2648, 147], [3021, 111], [3066, 63]], "atoms_Å": "B 0.000 0.000 0.000; H -0.900 -0.788 0.026; H 0.242 0.659 -0.969; C 0.583 -0.589 2.350; N 0.787 0.154 1.128; C 1.898 1.076 1.204; H -0.262 -1.264 2.235; H 0.385 0.087 3.189; H 1.473 -1.177 2.602; H 2.004 1.605 0.260; H 1.743 1.807 2.005; H 2.831 0.544 1.418"}}, {"species": "BH(NMe2)", "name": "(dimethylamido)hydridoboron", "formula": "C2H7BN", "spin": "doublet", "⟨S²⟩_in_ωB97M-V": 0.753, "starts_relaxed": {"by the learned potential": 24, "by DFT, until clearly higher": 1}, "in_PBE0-D3(BJ)": {"bonds_to_the_centre": [{"ligand": "H", "count": 1, "distances_Å": {"B–H": 1.196}, "bond_order": 0.98, "relaxed_force_constant_N_per_m": 367, "ligand's_intrinsic_charge_e": 0.01}, {"ligand": "NMe2", "count": 1, "distances_Å": {"B–N": 1.373}, "bond_order": 1.47, "relaxed_force_constant_N_per_m": 705, "ligand's_intrinsic_charge_e": 0.03}], "angles_degrees": {"H–B–N": [125]}, "centre's_charge_e": {"intrinsic": -0.04, "Bader": 1.37}, "centre's_intrinsic_spin_population": 1.0, "dipole_moment_D": 2.38, "highest_filled_level_eV": -5.26, "orbital_gap_eV": 4.51, "zero_point_energy_kJ_per_mol": 246.6, "entropy_at_298_K_J_per_mol_K": 300, "strongest_harmonic_infrared_bands_[cm⁻¹,km/mol]": [[1235, 39], [1555, 50], [2612, 116], [3023, 104], [3075, 55]], "atoms_Å": "B 0.000 0.000 0.000; H -0.032 0.916 -0.769; C -1.084 -1.639 -1.527; N -0.476 -1.260 -0.264; C -0.420 -2.346 0.692; H -0.522 -2.453 -1.996; H -2.111 -1.984 -1.372; H -1.097 -0.785 -2.201; H 0.163 -3.182 0.294; H -1.426 -2.713 0.919; H 0.045 -1.997 1.612"}}, {"species": "H", "name": "hydrogen atom", "formula": "H", "smiles": "[H]", "spin": "doublet", "⟨S²⟩_in_ωB97M-V": 0.75}], "run_times": ["search over shapes, conformers and spins, with the learned potential OrbMol-v2, 2 runs (11 to 12 atoms): 26 to 45 s each on 4 vCPUs (AMD EPYC).", "PBE0-D3(BJ) relaxations and vibrations, in the DFT code, 3 runs (1 to 12 atoms): 4 to 67 s each on 4 vCPUs (AMD EPYC, Intel Xeon).", "single points in four functionals, with PBE0's charges and bond orders, in the DFT code, 3 runs (1 to 12 atoms): 7 to 63 s each on 4 vCPUs (AMD EPYC, Intel Xeon).", "CCSD(T) in a triple-zeta basis, and MP2 in a quadruple-zeta one, in the DFT code, 2 runs (11 to 12 atoms): 39 to 61 s each on 8 vCPUs (AMD EPYC).", "CCSD(T) in a triple-zeta basis, and MP2 in a quadruple-zeta one, in the DFT code (1 atoms): 2 s on 4 vCPUs (AMD EPYC).", "PBE0-D3(BJ) single points of the two unrelaxed fragments, in the DFT code (11 atoms): 9 s on 4 vCPUs (AMD EPYC)."]}